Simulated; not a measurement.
{"formula": "CuCrO2", "space_group": "R-3m", "property": "phonon spectrum", "method": {"name": "harmonic phonons by finite displacements in r²SCAN+U", "program": "The DFT code for the forces and phonopy 4.13 for the interpolation, with our own scripts for the force constants and sums", "known_error": "In our tests of r²SCAN on magnetic insulators, mostly with a U, the highest optical frequency at Γ, without any longitudinal shift, was typically 1% from the measured one and at worst 35% (17 crystals), and the entropy, which lacks the spins' part, up to 22% too low (4)."}, "notes": ["The force constants are from frozen waves at 12 distinct wavevectors, on a superlattice that is at least 10 Å across.", "Its magnetic state has less symmetry than its space group, as has any distortion that comes with it, which can split modes, and where it makes two kinds of one named point, the softer is listed.", "The LO–TO splitting is from Born charges and ε∞ found by perturbation theory with PBEsol+U, on the crystal as relaxed in PBEsol+U, with a U of 2.8 eV on Cr, so the longitudinal modes and the highest frequency are less sure than the rest.", "The optical frequencies at Γ are without the shift of the longitudinal modes.", "The sums over the modes are given whether or not the crystal survives to each temperature, and leave out anharmonicity, thermal expansion and the spins' part.", "An instability between the calculated wavevectors could be missed, as could a weak one to a uniform strain.", "The Debye temperature is that of a Debye spectrum with the same mean frequency, and can lie far from the usual one, which rests on the sound waves.", "The dispersion's lines are in the reciprocal axes of the conventional cell, and run from Γ up to the wave that doubles the primitive cell. A point with * is interpolated, which is least sure for the lowest branches, and can make a real mode imaginary. At ζ = 0 the longitudinal modes have their shift for that direction. The moments make some equivalent directions unlike. Each line is only one of those, and its indices don't say which.", "Wavevectors q are in the reciprocal axes of the conventional cell.", "The remaining notes are on the crystal's structure and ground state.", "In our tests on oxides, the gap in r²SCAN with a U missed measured ones by 0.5 eV on average, and was about as often too wide as too narrow.", "r²SCAN+U can choose the wrong magnetic order, or give one to a crystal that really has none."], "caution": "The crystal's structure or ground state is in some doubt; see the notes after the results.", "values": {"has_imaginary_modes": false, "highest_frequency_cm-1": 745, "optical_frequencies_at_gamma_cm-1": [145, 145, 380, 454, 460, 499, 510, 690, 703], "highest_longitudinal_frequency_at_gamma_cm-1": 744, "frequencies_at_zone_boundary_cm-1": {"q = (0, 0, 3/2)": [58, 58, 110, 110, 250, 262, 471, 477, 485, 495, 725, 745], "q = (0, 1/2, 1)": [74, 105, 194, 245, 278, 429, 442, 494, 504, 524, 626, 686], "q = (1/2, 0, 1/2)": [85, 108, 229, 237, 243, 411, 462, 479, 487, 544, 653, 666]}, "dispersion_cm-1": {"(ζ, 0, 0)": {"ζ = 0": [0, 0, 0, 145, 145, 380, 454, 460, 507, 602, 690, 703], "ζ = 3/8*": [89, 103, 160, 226, 299, 372, 456, 470, 493, 574, 655, 670], "ζ = 3/4*": [90, 108, 167, 185, 259, 310, 470, 476, 488, 573, 658, 708], "ζ = 9/8*": [79, 92, 133, 142, 191, 316, 466, 474, 501, 540, 693, 729], "ζ = 3/2": [74, 105, 194, 245, 278, 429, 442, 494, 504, 524, 626, 686]}, "(ζ, ζ, 0)": {"ζ = 0": [0, 0, 0, 145, 145, 380, 454, 460, 501, 607, 690, 703], "ζ = 1/6*": [91, 99, 119, 214, 285, 328, 458, 469, 493, 595, 664, 669], "ζ = 1/4*": [93, 95, 182, 270, 302, 353, 444, 487, 495, 566, 642, 663], "ζ = 1/3*": [87, 95, 224, 239, 345, 372, 430, 499, 505, 547, 623, 668], "ζ = 1/2": [74, 105, 194, 245, 278, 429, 442, 494, 504, 524, 626, 686]}, "(0, 0, ζ)": {"ζ = 0": [0, 0, 0, 145, 145, 380, 454, 460, 499, 510, 703, 744], "ζ = 3/8*": [18, 18, 69, 141, 141, 371, 456, 462, 497, 509, 706, 744], "ζ = 3/4*": [35, 35, 130, 131, 136, 345, 461, 467, 494, 504, 714, 745], "ζ = 9/8*": [50, 50, 117, 117, 199, 306, 467, 473, 488, 499, 722, 745], "ζ = 3/2": [58, 58, 110, 110, 250, 262, 471, 477, 485, 495, 725, 745]}}, "density_of_states": {"bin_width_cm-1": 40, "percent_of_modes": [0, 2, 16, 3, 5, 6, 7, 4, 3, 3, 2, 12, 12, 4, 4, 4, 8, 5, 1]}, "mean_frequency_cm-1": 377, "mean_frequency_by_element_cm-1": {"Cu": 165, "Cr": 319, "O": 513}, "debye_temperature_of_the_mean_frequency_K": 724, "widest_gap_cm-1": 7, "branch_groups": [{"branches": 10, "range_cm-1": [0, 609], "kinetic_energy_percent": {"O": 42, "Cr": 29, "Cu": 29}}, {"branches": 2, "range_cm-1": [616, 745], "kinetic_energy_percent": {"O": 90}}], "zero_point_energy_meV_per_atom": 70.2, "vibrational_free_energy_meV_per_atom": {"50 K": 70, "100 K": 68, "200 K": 59, "298 K": 44, "600 K": -40, "1000 K": -206}, "vibrational_entropy_J_per_K_mol_atoms": {"50 K": 1.4, "100 K": 4.9, "200 K": 12.2, "298 K": 18.8, "600 K": 33.5, "1000 K": 45.6}, "isochoric_heat_capacity_J_per_K_mol_atoms": {"50 K": 3.1, "100 K": 7.3, "200 K": 14.3, "298 K": 18.5, "600 K": 22.9, "1000 K": 24.2}, "isochoric_specific_heat_at_298_K_J_per_g_K": 0.501, "mean_on_site_force_constant_N_per_m": {"Cu": 170, "Cr": 367, "O": 266}, "rms_displacement_along_one_axis_at_298_K_Å": {"Cu": 0.1, "Cr": 0.059, "O": 0.068}, "rms_displacement_along_one_axis_at_0_K_Å": {"Cu": 0.048, "Cr": 0.036, "O": 0.049}, "rms_displacement_by_axis_at_298_K_Å": {"Cu": {"c": 0.06, "perpendicular to c": 0.115}, "Cr": {"c": 0.063, "perpendicular to c": 0.057}, "O": {"c": 0.064, "perpendicular to c": 0.071}}}, "measured": ["The measured heat capacity is 19.13 J/(K·mol of atoms), at 298 K, by differential scanning calorimetry (Schorne-Pinto et al., Thermochimica Acta, 2019).", "A measured heat capacity is at constant pressure, and so tends to lie above one at constant volume. It also includes any share of the spins and of the conduction electrons.", "Measured: heat capacity 76.52 J/(mol K), or 19.13 J/(K·mol of atoms) (powder, 298.15 K, DSC and drop calorimetry).", "Measured: heat capacity 76.52 J/(mol K) (powder, 298.15 K, DSC and drop calorimetry).", "Measured: highest zone-centre phonon 703 cm⁻¹ (3-layer polytype, powder, Raman)."], "structure": {"cell": {"a": 2.972, "c": 17.095}, "sites": [["Cu", "3a", 0, 0, 0], ["Cr", "3b", 0, 0, 0.5], ["O", "6c", 0, 0, 0.1074]], "relaxed_in": "r²SCAN+U (U = 1 eV on Cr)", "starting_structure": "a measured one from the Crystallography Open Database"}, "ground_state": {"method": "r²SCAN+U", "program": "dft", "energy_above_hull_meV_per_atom": 0, "magnetic_order": "antiferromagnetic"}, "notes_on_the_results": {"notes": ["The zone's boundary is listed only where a wave doubles the cell. The softest mode there has 64% of its kinetic energy on Cr and 36% on O, and moves the atoms mostly perpendicular to c.", "The forces are those of its calculated antiferromagnetic order at 0 K.", "The remaining notes are on the crystal's structure and ground state.", "In its magnetic order, a distortion strains the crystal by up to 0.7%, which is averaged out in the structure that is given."]}, "run_times": {"this_property": ["r²SCAN+U single point (8 atoms, 288 k-points, spin-polarised): 20 s on 4 vCPUs (AMD EPYC).", "r²SCAN+U single point, 71 runs (spin-polarised): from 9 s (8 atoms, 288 k-points) to 1.8 min (48 atoms, 48 k-points) on 16 vCPUs (AMD EPYC), summing to 39 min.", "PBEsol+U single point, 2 runs (8 atoms, spin-polarised): 3 s (100 k-points) and 10 s (420 k-points) on 4 vCPUs.", "PBEsol+U relaxation (8 atoms, 100 k-points, spin-polarised, 6 steps): 7 s on 4 vCPUs (Intel Xeon 6975P-C).", "PBEsol+U single point with band energies, 3 runs (8 atoms, 420 k-points, spin-polarised): from 7 s (bands at 11 k-points) to 21 s (bands at 210 k-points) on 4 vCPUs, summing to 37 s.", "PBEsol+U DFPT permittivity and Born charges with their ground state (8 atoms, 168 k-points, 448-point k-mesh for the field's response in a reduced basis, 1,344-point k-mesh for the sum of the electric susceptibility, spin-polarised): 9.4 min on 4 vCPUs (Intel Xeon Platinum 8259CL).", "phonopy, phonon spectrum and thermal properties from given force constants (4 atoms): 2 s on 4 vCPUs (AMD EPYC).", "phonopy, phonon density of states from given force constants (4 atoms): 2 s on 4 vCPUs (AMD EPYC).", "phonopy, phonon dispersion from given force constants (4 atoms): 2 s on 4 vCPUs (AMD EPYC).", "Together these used 11 vCPU-hours."]}}